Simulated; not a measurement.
{"formula": "CuMnPtO6", "space_group": "C2/c", "property": "plasma frequency and Fermi velocity", "method": {"name": "r²SCAN+U (U = 3 eV on Cu and 1.7 eV on Mn)", "program": "The DFT code and BoltzTraP2 26.3.1", "known_error": "In our tests on 28 metals, its plasma frequencies missed the measured ones by 13% in the median and were mostly too high, most of all in the magnets Fe and FeSn, at 1.7 and 2.6 times the measured."}, "notes": ["BoltzTraP2 interpolated the bands from 2472 irreducible k-points. The sums over the Fermi surface are at 300 K, without spin–orbit coupling. The plasma frequency is Drude's, unscreened. All electrons are taken to have one mean free path λ, which isn't calculated. Correlations that make electrons heavier are left out.", "These figures depend on the U, and this method can leave a real Mott insulator metallic.", "These are the figures of the magnetic order that is given, and can change much with that order.", "The remaining notes are on the crystal's structure and ground state.", "The magnetic orders were compared without spin–orbit coupling, which is strong on Pt, and can change which is lowest.", "r²SCAN+U can choose the wrong magnetic order, or give one to a crystal that really has none.", "With a U, an order of the d orbitals can distort a crystal far more than it really does."], "caution": "Some of these results are doubtful; see the notes after them.", "values": {"plasma_frequency_eV": 1.19, "rms_fermi_velocity_1e5_m_per_s": 1.57, "resistivity_times_mean_free_path_1e-16_ohm_m2": 59.4, "lowest_plasma_frequency_eV": 0.86, "highest_plasma_frequency_eV": 1.58, "resistivity_times_mean_free_path_along_best_axis_1e-16_ohm_m2": 36.7, "resistivity_times_mean_free_path_along_worst_axis_1e-16_ohm_m2": 94.3, "spin_polarisation_of_current_percent": 100}, "structure": {"cell": {"a": 4.927, "b": 8.73, "c": 8.549, "beta": 92.43}, "sites": [["Cu", "4a", 0, 0, 0], ["Mn", "4e", 0, 0.3428, 0.25], ["Pt", "4e", 0, 0.6745, 0.25], ["O", "8f", 0.159, 0.4986, 0.8716], ["O", "8f", 0.1754, 0.1877, 0.3709], ["O", "8f", 0.19, 0.1657, 0.8723]], "relaxed_in": "r²SCAN+U (U = 3 eV on Cu and 1.7 eV on Mn)", "starting_structure": "a calculated one from the Alexandria database"}, "ground_state": {"method": "r²SCAN+U", "program": "dft", "energy_above_hull_meV_per_atom": 126, "magnetic_order": "ferrimagnetic", "kind_of_order_is_decided_in_this_method": false}, "notes_on_the_results": {"notes": ["The plasma frequency is 1.58 eV at 16° from c, 1.00 at 16° from the normal to the bc plane and 0.86 along b, with a root mean square of 1.19.", "The resistivity times λ is 36.7 × 10⁻¹⁶ Ω m² at 15° from c, 79.0 at 15° from the normal to the bc plane and 94.3 along b, with a harmonic mean of 59.4.", "The mean plasma frequency is 0.04 eV for the spin of the positive moments and 1.19 eV for the spin of the negative moments, which add in squares. In these sums the two spins have 0.00 and 0.22 states per eV and atom. With one relaxation time, the current's spin polarisation is 100%, in favour of the spin of the negative moments.", "In this method it has few carriers, whose number rests on a slight overlap of the bands, so these figures are only rough.", "The remaining notes are on the crystal's structure and ground state.", "The crystal's relaxation began in space group P-31c with 18 atoms in the primitive cell, and didn't keep that symmetry.", "The crystal comes out as a metal with its U, which suits insulators: a U favours moments, and an order of charges or orbitals that would open a gap can be missed."]}, "run_times": {"this_property": ["r²SCAN+U single point with band energies, 12 runs (18 atoms, 500 k-points, spin-polarised): from 41 s (bands at 440 k-points) to 98 s (bands at 494 k-points) on 16 vCPUs (AMD EPYC), summing to 13 min.", "BoltzTraP2, band interpolation and Boltzmann transport, 4 runs (18 atoms): from 5 s (11 bands, 130 irreducible k-points) to 38 s (12 bands, 2,472 irreducible k-points) on 4 vCPUs, summing to 55 s.", "Together these used 3.6 vCPU-hours."]}}